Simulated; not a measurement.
{"formula": "Ca2V3O8", "space_group": "C2/m", "property": "Raman spectrum", "method": {"name": "harmonic modes at Γ, from force constants by displacements in r²SCAN+U", "program": "The DFT code, with our own scripts for the modes and their symmetries", "known_error": "In our tests on 11 magnets with a gap, ten of them with a U, half of 62 measured Raman lines were met within 1.2%, and nine in ten within 3.8%."}, "notes": ["Only a few kinds of bond are examined in naming a mode's motion, so it may also stretch others.", "Scattering by magnons is left out.", "The remaining notes are on the crystal's structure and ground state.", "r²SCAN+U can choose the wrong magnetic order, or give one to a crystal that really has none.", "A U can give moments to a compound with one d electron that really has none, as it does the metal SrVO₃, and VO₂, whose ions really pair."], "caution": "The crystal's structure or ground state is in some doubt; see the notes after the results.", "structure": {"cell": {"a": 11.136, "b": 6.189, "c": 4.872, "beta": 111.26}, "sites": [["Ca", "4i", 0.2758, 0, 0.8403], ["V", "2a", 0, 0, 0], ["V", "4h", 0, 0.2707, 0.5], ["O", "4i", 0.0996, 0, 0.3934], ["O", "4i", 0.3975, 0, 0.5455], ["O", "8j", 0.1039, 0.2183, 0.8866]], "relaxed_in": "r²SCAN+U (U = 1 eV on V)", "starting_structure": "a calculated one from the Materials Project"}, "values": {"lines_allowed_by_symmetry": 18, "strongest_line_cm-1": null, "strongest_line_percent_of_area": null, "strongest_line_efficiency_1e-9_per_cm_per_sr": null, "total_efficiency_1e-9_per_cm_per_sr": null, "lines": [{"frequency_cm-1": 163, "symmetry": "Bg", "kinetic_energy_and_motion": "V 76%"}, {"frequency_cm-1": 187, "symmetry": "Bg", "kinetic_energy_and_motion": "Ca 38%, O 34%, V 28%"}, {"frequency_cm-1": 209, "symmetry": "Ag", "kinetic_energy_and_motion": "Ca 63%, O 37%"}, {"frequency_cm-1": 217, "symmetry": "Ag", "kinetic_energy_and_motion": "Ca 72%, O 23%"}, {"frequency_cm-1": 231, "symmetry": "Ag", "kinetic_energy_and_motion": "Ca 54%, O 45%"}, {"frequency_cm-1": 261, "symmetry": "Bg", "kinetic_energy_and_motion": "O 76%, Ca 16%"}, {"frequency_cm-1": 317, "symmetry": "Bg", "kinetic_energy_and_motion": "V 45%, O 27%, Ca 27%"}, {"frequency_cm-1": 345, "symmetry": "Ag", "kinetic_energy_and_motion": "O 81%, V 19%; stretches V–O"}, {"frequency_cm-1": 357, "symmetry": "Bg", "kinetic_energy_and_motion": "O 82%"}, {"frequency_cm-1": 389, "symmetry": "Ag", "kinetic_energy_and_motion": "O 72%, V 22%"}, {"frequency_cm-1": 410, "symmetry": "Ag", "kinetic_energy_and_motion": "O 67%, V 29%"}, {"frequency_cm-1": 446, "symmetry": "Bg", "kinetic_energy_and_motion": "O 92%; stretches V–O"}, {"frequency_cm-1": 499, "symmetry": "Bg", "kinetic_energy_and_motion": "O 93%; stretches V–O"}, {"frequency_cm-1": 563, "symmetry": "Ag", "kinetic_energy_and_motion": "O 92%"}, {"frequency_cm-1": 573, "symmetry": "Bg", "kinetic_energy_and_motion": "O 81%, V 19%; stretches V–O"}, {"frequency_cm-1": 616, "symmetry": "Ag", "kinetic_energy_and_motion": "O 85%, V 15%; stretches V–O"}, {"frequency_cm-1": 686, "symmetry": "Ag", "kinetic_energy_and_motion": "O 99%; stretches V–O"}, {"frequency_cm-1": 718, "symmetry": "Ag", "kinetic_energy_and_motion": "O 99%; stretches V–O"}], "optical_modes_by_where_symmetry_allows_them": {"Raman": "10Ag + 8Bg", "infrared": "7Au + 11Bu"}}, "ground_state": {"method": "r²SCAN+U", "program": "dft", "energy_above_hull_meV_per_atom": 23, "magnetic_order": "ferromagnetic", "kind_of_order_is_decided_in_this_method": false}, "notes_on_the_results": {"notes": ["The lines' areas aren't calculated. The DFT code gives a magnet's only in a GGA, and in PBEsol without a U this one has no gap, or almost none.", "A separate calculation of its harmonic spectrum, by frozen waves, found no imaginary mode at its own wavevectors.", "The remaining notes are on the crystal's structure and ground state.", "The magnetic order is undecided, since the lowest states are too close to rank with confidence.", "The gap depends on the order: in r²SCAN+U and on the same k-points, another state, with opposed spins and no net moment, has a gap that is 0.08 eV wider."]}, "run_times": {"this_property": ["r²SCAN+U finite-difference Γ-point phonons with their ground state (13 atoms, 135 k-points, spin-polarised): 11 min on 16 vCPUs (AMD EPYC).", "PBEsol single point (13 atoms, 60 k-points, spin-polarised): 14 s on 4 vCPUs (Intel Xeon).", "Together these used 2.9 vCPU-hours."]}}